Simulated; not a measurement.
{"material": "Pnma Co₂Si(100) on Pnma Ca₂GeO₄(100)", "family": "metals on semiconductors and insulators", "design": {"substrate": "Ca2GeO4", "film": "Co2Si", "fit": 1}, "method": "One abrupt interface between two stoichiometric slabs in vacuum, at 0 K, with the film strained to the substrate. Indices are on the axes of each space group's standard setting. Each crystal was relaxed beforehand in r²SCAN+rVV10 in VASP. The learned potential PET-MAD ranked its faces and endings, and with D3 chose the arrangement, and but for magnetic metals and some other magnets set the film's thinning and inner displacements and each slab's far face, which DFT holds as they are. r²SCAN+rVV10 in our DFT code (PAW, 480 eV, dipole correction) relaxed up to 6 Å on each side of the interface, and the same atoms of each slab alone, for up to three pairs of endings. The values are those of the pair with the highest work of separation less the cost of its two cuts, which is the potential's less what the bare slabs gain in DFT. Band edges are those of the unstrained bulk crystals in HSE06, plus any spin–orbit shift from r²SCAN in VASP, lined up by the atoms' potentials in each slab's middle, and followed to the interface along any field there.", "check_against_measurements": {"summary": "The barriers were compared with published measurements on 249 pairs, whatever face was measured and with a pair's two barriers related by its measured gap, and were 0.45 eV off for electrons and 0.53 for holes (root mean square), with the largest misses on wide gaps. Their differences between two substrates under one metal beat predicting none, though for electrons only narrowly without the gaps of over 5 eV, but those between two metals on one substrate didn't: they were 0.44 eV off against 0.38, though 70% of those measured at 0.2 eV or more had the right sign. The works were compared with those of 62 pairs, mostly from liquid drops on ceramics or glass and then raised by 28% (the median by which the solid metals' calculated surface energies exceed their liquids' measured surface tensions), and were 0.76 J/m² too high on average, most of all on nitrides, SiC and diamond, and their differences were worse than predicting none (1.04 against 0.54 J/m²). The dipole is unchecked. Where two metals' barriers were calculated to differ by 0.65 eV or more, the measured difference was typically a third of that, so a ranking of metals is the calculation's, and may not hold in real contacts. The 25 electron barriers that were calculated at 0.6 eV or less, with 1.5 eV or more for holes, were 0.5 eV too low on average. About a fifth of the library was added after this comparison: most of its magnets, ordered alloys and semimetals, every crystal of over 24 atoms, and those with Pr, Nd or a noble gas. Eleven electron barriers with those metals, seven of them Cr's, were then 0.77 eV off, or 0.43 without Cr on BN, which was 2.2 eV too low. Three more were stopped unfinished.", "properties": {"electron barrier": {"bar": "missed, with an error in a change of substrate of 0.63 eV, against a bar of 0.40 and 1.31 for predicting no change", "least_change_taken_as_resolved": "0.65 eV"}, "hole barrier": {"bar": "missed, with an error in a change of substrate of 0.80 eV, against a bar of 0.40 and 1.71 for predicting no change", "least_change_taken_as_resolved": "0.8 eV"}}, "failed": {"a barrier's change between two metals on one substrate": "an error of 0.44 eV, against a bar of 0.40 and 0.38 for predicting no change", "work of separation": "an error in a change of 1.04 J/m², against a bar of 0.45 and 0.54 for predicting no change"}}, "known_limit": "Against measurements of liquid metals on crystals with a gap, this method's works of separation did worse than predicting no change. They are those of ideal, clean faces, and can be many times the measured ones, above all on diamond, SiC and nitrides.", "warnings": ["Only those faces of Ca₂GeO₄ that have small cells were tried, so it may have one of lower energy.", "Nothing tests whether the two crystals would react, or whether this interface could be grown. Other faces, endings or oxygen contents can give very different values."], "substrate": {"formula": "Ca2GeO4", "space_group": "Pnma", "lattice_lengths_A": [11.354, 6.769, 5.237], "face": "(100)", "cells_in_the_ending": 1, "outer_planes_before_relaxing": "Ca, O₂ at 0.6 Å, GeO at 1.4 Å, O at 2.0 Å", "hse06_gap_eV": 5.45, "r2scan_rvv10_gap_without_spin_orbit_coupling_eV": 4.23, "spin_orbit_coupling_included": true, "bare_ionisation_energy_eV": 5.59, "bare_electron_affinity_eV": 0.13}, "film": {"formula": "Co2Si", "space_group": "Pnma", "lattice_lengths_A": [4.798, 3.659, 6.982], "face": "(100)", "cells_in_the_ending": 1, "outer_planes_before_relaxing": "Co, CoSi at 0.7 Å, CoSi at 1.3 Å, Co at 2.0 Å", "note": "The lattice lengths are the unstrained crystal's, and the bare levels the strained film's.", "bare_work_function_eV": 4.45}, "fit": "3 cells of Co₂Si(100) on 2 of Ca₂GeO₄(100), with [001] along [010], in 70.9 Å² and 202 atoms; the film is strained by −3.0% and −4.6% in the plane and +3.8% along its normal", "values": {"electron_barrier_eV": 1.57, "hole_barrier_eV": 3.89, "work_of_separation_J_per_m2": 1.55, "shortest_distance_across_A": 1.93, "interface_dipole_eV": 2.75}, "standard_errors": {}, "definitions": {"electron_barrier_eV": "The substrate's conduction edge less the Fermi level.", "hole_barrier_eV": "The Fermi level less the substrate's valence edge.", "work_of_separation_J_per_m2": "The energy to part the interface into two relaxed slabs, with the film still strained.", "shortest_distance_across_A": "The shortest distance between an atom of the substrate and one of the film.", "interface_dipole_eV": "How far joining raises the film's levels against the substrate's, from where a common vacuum level puts them."}, "search": ["the learned potential PET-MAD, with D3's dispersion, relaxed 30 placings of 3 pairs of endings, and has a work of separation of 1.73 J/m² for this one", "Ca₂GeO₄ ends, before relaxing and in one cell of its face, in Ca, O₂ at 0.6 Å, GeO at 1.4 Å, O at 2.0 Å", "Co₂Si ends, before relaxing and in one cell of its face, in Co, CoSi at 0.7 Å, CoSi at 1.3 Å, Co at 2.0 Å"], "other_endings": ["in the same DFT with Co₂Si ending in Co, Co at 0.4 Å, CoSi at 1.1 Å, CoSi at 1.7 Å, which ranks 0.11 J/m² behind: electron barrier 1.24 eV, hole barrier 4.21 eV, dipole +2.76 eV and work of separation 1.57 J/m² (its joined cell's furthest atom, of O, moved 0.95 Å)", "in the same DFT with Co₂Si ending in CoSi, CoSi at 0.7 Å, Co at 1.4 Å, Co at 1.8 Å, which ranks 0.55 J/m² behind: electron barrier 1.62 eV, hole barrier 3.83 eV, dipole +2.90 eV and work of separation 1.15 J/m² (its joined cell's furthest atom, of O, moved 0.62 Å)"], "bonding": "shortest distance across 1.93 Å (Co–O, the film's atom first); contacts within 1.17 times their covalent radii and 0.7 Å of both atoms' shortest: Co–O 7.1 per nm² at 1.93–2.13 Å, Si–Ca 5.6 per nm² at 2.71–3.14 Å, Co–Ca 5.6 per nm² at 3.16–3.50 Å", "structure": {"cell_A": [[0.0, 6.769, 0.0], [-10.474, 0.0, 0.0], [0.0, 0.0, 48.0]], "symbols": "Ca O O Ge O O Ca Ca O O Ge O O Ca Ca O O Ge O O Ca Ca O O Ge O O Ca Ca O O Ge O O Ca Ca O O Ge O O Ca Ca O O Ge O O Ca Ca O O Ge O O Ca Ca O O Ge O O Ca Ca O O Ge O O Ca Ca O O Ge O O Ca Ca O O Ge O O Ca Ca O O Ge O O Ca Ca O O Ge O O Ca Ca O O Ge O O Ca Ca O O Ge O O Ca Co Co Si Si Co Co Co Co Si Si Co Co Co Co Si Si Co Co Co Co Si Si Co Co Co Co Si Si Co Co Co Co Si Si Co Co Co Co Si Si Co Co Co Co Si Si Co Co Co Co Si Si Co Co Co Co Si Si Co Co Co Co Si Si Co Co Co Co Si Si Co Co Co Co Si Si Co Co Co Co Si Si Co Co Co Co Si Si Co Co", "substrate_atoms": 112, "positions_from_the_learned_potential_A": [[-2.45, 1.69, 6.72], [-1.52, 3.6, 7.1], [-1.52, 6.56, 7.11], [-2.18, 5.08, 7.81], [-3.9, 5.08, 8.01], [-3.75, 1.69, 8.42], [-5.19, 6.72, 8.92], [-5.19, 3.43, 8.92], [-1.42, 5.07, 9.44], [-1.23, 1.69, 9.93], [-2.97, 1.69, 10.05], [-3.74, 3.08, 10.8], [-3.73, 0.3, 10.8], [-2.64, 5.08, 11.38], [-0.04, 1.69, 12.06], [-1.13, 3.68, 12.7], [-1.13, 6.48, 12.7], [-0.36, 5.08, 13.47], [-3.85, 5.08, 13.51], [-4.13, 1.69, 14.04], [-2.62, 0.0, 14.57], [-2.62, 3.38, 14.57], [-1.11, 5.08, 15.09], [-1.39, 1.69, 15.62], [-4.88, 1.69, 15.66], [-4.11, 3.09, 16.43], [-4.11, 0.29, 16.43], [-5.2, 5.08, 17.07], [-2.58, 1.69, 17.74], [-1.49, 3.68, 18.38], [-1.49, 6.48, 18.38], [-2.26, 5.08, 19.15], [-4.0, 5.08, 19.19], [-3.73, 1.69, 19.72], [-5.24, 0.0, 20.24], [-5.24, 3.38, 20.24], [-1.51, 5.08, 20.77], [-1.23, 1.69, 21.3], [-2.98, 1.69, 21.34], [-3.75, 3.09, 22.11], [-3.75, 0.29, 22.11], [-2.66, 5.08, 22.75], [-10.41, 1.71, 23.45], [-1.05, 3.7, 23.89], [-1.02, 6.47, 23.88], [-0.31, 5.08, 24.7], [-3.92, 5.1, 24.76], [-4.32, 1.73, 25.49], [-2.63, 0.09, 25.56], [-2.66, 3.36, 25.62], [-1.34, 5.1, 26.16], [-1.31, 1.74, 26.29], [-4.63, 1.67, 27.24], [-3.75, 3.13, 27.79], [-3.64, 0.27, 27.71], [-4.76, 5.11, 28.15], [-7.68, 1.69, 6.72], [-6.76, 3.6, 7.1], [-6.76, 6.56, 7.11], [-7.42, 5.08, 7.81], [-9.14, 5.08, 8.01], [-8.99, 1.69, 8.42], [-10.43, 6.72, 8.92], [-10.43, 3.43, 8.92], [-6.66, 5.07, 9.44], [-6.47, 1.69, 9.93], [-8.2, 1.69, 10.05], [-8.97, 3.08, 10.8], [-8.97, 0.3, 10.8], [-7.88, 5.08, 11.38], [-5.28, 1.69, 12.06], [-6.37, 3.68, 12.7], [-6.37, 6.48, 12.7], [-5.6, 5.08, 13.47], [-9.09, 5.08, 13.51], [-9.36, 1.69, 14.04], [-7.86, 0.0, 14.57], [-7.86, 3.38, 14.57], [-6.35, 5.08, 15.09], [-6.62, 1.69, 15.62], [-10.11, 1.69, 15.66], [-9.34, 3.09, 16.43], [-9.34, 0.29, 16.43], [-10.43, 5.08, 17.07], [-7.81, 1.69, 17.74], [-6.72, 3.68, 18.38], [-6.72, 6.48, 18.38], [-7.5, 5.08, 19.15], [-9.24, 5.08, 19.19], [-8.97, 1.69, 19.72], [0.0, 0.0, 20.24], [0.0, 3.38, 20.24], [-6.74, 5.08, 20.77], [-6.47, 1.69, 21.3], [-8.22, 1.69, 21.34], [-8.99, 3.09, 22.11], [-8.99, 0.29, 22.11], [-7.9, 5.08, 22.75], [-5.37, 1.69, 23.4], [-6.45, 3.65, 24.13], [-6.45, 6.5, 24.14], [-5.66, 5.07, 24.79], [-9.07, 5.06, 25.04], [-9.08, 1.73, 25.5], [-7.79, 6.75, 26.19], [-7.77, 3.39, 26.24], [-6.24, 5.05, 26.49], [-6.36, 1.44, 27.55], [-10.19, 1.75, 26.9], [-9.67, 3.23, 27.76], [-9.7, 0.24, 27.7], [-0.58, 5.12, 28.13], [-4.61, 4.16, 41.28], [-4.61, 6.54, 40.8], [-4.61, 1.96, 40.68], [-6.35, 5.36, 40.28], [-6.35, 3.14, 39.94], [-6.35, 0.82, 39.42], [-4.61, 4.61, 38.98], [-4.61, 2.26, 38.36], [-4.61, 0.04, 38.2], [-6.35, 3.41, 37.68], [-6.35, 5.64, 37.57], [-6.35, 1.21, 36.92], [-4.61, 4.18, 36.51], [-4.61, 6.53, 35.92], [-4.61, 1.98, 35.71], [-6.35, 5.36, 35.28], [-6.35, 3.13, 35.06], [-6.33, 0.79, 34.46], [-4.6, 4.61, 34.05], [-4.58, 2.26, 33.4], [-4.58, 0.04, 33.21], [-6.34, 3.39, 32.77], [-6.35, 5.63, 32.64], [-6.34, 1.21, 31.98], [-4.57, 4.15, 31.53], [-4.61, 6.5, 30.97], [-4.62, 1.94, 30.64], [-6.47, 5.42, 30.37], [-6.38, 3.22, 30.22], [-6.45, 0.88, 29.52], [-8.1, 4.16, 41.28], [-8.1, 6.54, 40.8], [-8.1, 1.96, 40.68], [-9.85, 5.36, 40.28], [-9.85, 3.14, 39.94], [-9.84, 0.82, 39.42], [-8.1, 4.61, 38.98], [-8.1, 2.26, 38.36], [-8.1, 0.04, 38.2], [-9.84, 3.41, 37.68], [-9.85, 5.64, 37.57], [-9.85, 1.21, 36.92], [-8.1, 4.18, 36.51], [-8.1, 6.53, 35.92], [-8.1, 1.98, 35.71], [-9.85, 5.36, 35.28], [-9.85, 3.13, 35.1], [-9.87, 0.79, 34.46], [-8.1, 4.58, 34.08], [-8.12, 2.24, 33.39], [-8.1, 0.01, 33.36], [-9.88, 3.46, 32.86], [-9.86, 5.67, 32.67], [-9.98, 1.37, 31.88], [-8.13, 4.15, 31.61], [-8.14, 6.57, 31.13], [-8.12, 1.98, 30.71], [-9.78, 5.2, 30.52], [-9.76, 3.08, 29.75], [-9.73, 0.58, 29.58], [-1.12, 4.16, 41.28], [-1.12, 6.54, 40.8], [-1.12, 1.96, 40.68], [-2.86, 5.36, 40.28], [-2.86, 3.14, 39.94], [-2.86, 0.82, 39.42], [-1.12, 4.61, 38.98], [-1.12, 2.26, 38.36], [-1.12, 0.04, 38.2], [-2.86, 3.41, 37.68], [-2.86, 5.64, 37.57], [-2.86, 1.21, 36.92], [-1.12, 4.18, 36.51], [-1.12, 6.53, 35.92], [-1.12, 1.98, 35.71], [-2.86, 5.36, 35.28], [-2.87, 3.13, 35.09], [-2.86, 0.78, 34.44], [-1.13, 4.63, 34.05], [-1.13, 2.28, 33.49], [-1.13, 0.08, 33.18], [-2.85, 3.46, 32.83], [-2.85, 5.66, 32.57], [-2.76, 1.34, 31.84], [-1.12, 3.94, 31.4], [-1.1, 6.48, 30.94], [-1.13, 1.87, 30.19], [-2.81, 5.18, 30.36], [-2.99, 3.06, 29.67], [-2.94, 0.55, 29.49]], "relaxed_positions_A": [[-2.45, 1.69, 6.72], [-1.52, 3.6, 7.1], [-1.52, 6.56, 7.11], [-2.18, 5.08, 7.81], [-3.9, 5.08, 8.01], [-3.75, 1.69, 8.42], [-5.19, 6.72, 8.92], [-5.19, 3.43, 8.92], [-1.42, 5.07, 9.44], [-1.23, 1.69, 9.93], [-2.97, 1.69, 10.05], [-3.74, 3.08, 10.8], [-3.73, 0.3, 10.8], [-2.64, 5.08, 11.38], [-0.04, 1.69, 12.06], [-1.13, 3.68, 12.7], [-1.13, 6.48, 12.7], [-0.36, 5.08, 13.47], [-3.85, 5.08, 13.51], [-4.13, 1.69, 14.04], [-2.62, 0.0, 14.57], [-2.62, 3.38, 14.57], [-1.11, 5.08, 15.09], [-1.39, 1.69, 15.62], [-4.88, 1.69, 15.66], [-4.11, 3.09, 16.43], [-4.11, 0.29, 16.43], [-5.2, 5.08, 17.07], [-2.58, 1.69, 17.74], [-1.49, 3.68, 18.38], [-1.49, 6.48, 18.38], [-2.26, 5.08, 19.15], [-4.0, 5.08, 19.19], [-3.73, 1.69, 19.72], [-5.24, 0.0, 20.24], [-5.24, 3.38, 20.24], [-1.51, 5.08, 20.77], [-1.23, 1.69, 21.3], [-2.98, 1.69, 21.34], [-3.75, 3.09, 22.11], [-3.75, 0.29, 22.11], [-2.66, 5.08, 22.75], [-10.4, 1.7, 23.49], [-1.04, 3.7, 23.88], [-1.02, 6.46, 23.86], [-0.3, 5.08, 24.7], [-3.91, 5.1, 24.74], [-4.29, 1.72, 25.45], [-2.63, 0.09, 25.56], [-2.66, 3.36, 25.62], [-1.33, 5.1, 26.16], [-1.29, 1.73, 26.21], [-4.63, 1.67, 27.2], [-3.76, 3.12, 27.75], [-3.66, 0.26, 27.67], [-4.75, 5.09, 28.15], [-7.68, 1.69, 6.72], [-6.76, 3.6, 7.1], [-6.76, 6.56, 7.11], [-7.42, 5.08, 7.81], [-9.14, 5.08, 8.01], [-8.99, 1.69, 8.42], [-10.43, 6.72, 8.92], [-10.43, 3.43, 8.92], [-6.66, 5.07, 9.44], [-6.47, 1.69, 9.93], [-8.2, 1.69, 10.05], [-8.97, 3.08, 10.8], [-8.97, 0.3, 10.8], [-7.88, 5.08, 11.38], [-5.28, 1.69, 12.06], [-6.37, 3.68, 12.7], [-6.37, 6.48, 12.7], [-5.6, 5.08, 13.47], [-9.09, 5.08, 13.51], [-9.36, 1.69, 14.04], [-7.86, 0.0, 14.57], [-7.86, 3.38, 14.57], [-6.35, 5.08, 15.09], [-6.62, 1.69, 15.62], [-10.11, 1.69, 15.66], [-9.34, 3.09, 16.43], [-9.34, 0.29, 16.43], [-10.43, 5.08, 17.07], [-7.81, 1.69, 17.74], [-6.72, 3.68, 18.38], [-6.72, 6.48, 18.38], [-7.5, 5.08, 19.15], [-9.24, 5.08, 19.19], [-8.97, 1.69, 19.72], [0.0, 0.0, 20.24], [0.0, 3.38, 20.24], [-6.74, 5.08, 20.77], [-6.47, 1.69, 21.3], [-8.22, 1.69, 21.34], [-8.99, 3.09, 22.11], [-8.99, 0.29, 22.11], [-7.9, 5.08, 22.75], [-5.37, 1.69, 23.42], [-6.44, 3.66, 24.1], [-6.45, 6.49, 24.12], [-5.65, 5.07, 24.79], [-9.06, 5.06, 25.01], [-9.05, 1.72, 25.47], [-7.79, 6.74, 26.21], [-7.76, 3.39, 26.24], [-6.22, 5.05, 26.48], [-6.36, 1.46, 27.48], [-10.18, 1.75, 26.87], [-9.69, 3.22, 27.74], [-9.71, 0.24, 27.68], [-0.57, 5.12, 28.14], [-4.6, 4.16, 41.33], [-4.61, 6.54, 40.86], [-4.61, 1.96, 40.74], [-6.35, 5.35, 40.33], [-6.35, 3.13, 39.99], [-6.35, 0.82, 39.47], [-4.61, 4.6, 39.03], [-4.61, 2.26, 38.41], [-4.61, 0.04, 38.26], [-6.35, 3.4, 37.73], [-6.35, 5.64, 37.63], [-6.35, 1.21, 36.97], [-4.61, 4.18, 36.56], [-4.61, 6.52, 35.97], [-4.61, 1.97, 35.77], [-6.35, 5.36, 35.33], [-6.35, 3.14, 35.1], [-6.32, 0.77, 34.5], [-4.59, 4.64, 34.06], [-4.58, 2.26, 33.47], [-4.58, 0.05, 33.21], [-6.33, 3.41, 32.81], [-6.35, 5.63, 32.61], [-6.32, 1.23, 31.99], [-4.54, 4.14, 31.51], [-4.6, 6.49, 30.98], [-4.6, 1.93, 30.59], [-6.5, 5.46, 30.32], [-6.37, 3.23, 30.31], [-6.45, 0.92, 29.54], [-8.1, 4.16, 41.33], [-8.1, 6.54, 40.86], [-8.1, 1.96, 40.74], [-9.84, 5.35, 40.33], [-9.84, 3.13, 39.99], [-9.84, 0.82, 39.47], [-8.1, 4.6, 39.03], [-8.1, 2.26, 38.41], [-8.1, 0.04, 38.26], [-9.84, 3.4, 37.73], [-9.84, 5.64, 37.63], [-9.84, 1.21, 36.97], [-8.1, 4.18, 36.56], [-8.1, 6.52, 35.97], [-8.1, 1.97, 35.77], [-9.84, 5.36, 35.33], [-9.84, 3.14, 35.13], [-9.87, 0.78, 34.5], [-8.09, 4.6, 34.09], [-8.11, 2.24, 33.43], [-8.09, 0.02, 33.38], [-9.88, 3.46, 32.88], [-9.86, 5.68, 32.7], [-9.99, 1.39, 31.88], [-8.13, 4.16, 31.62], [-8.15, 6.59, 31.17], [-8.13, 1.98, 30.71], [-9.78, 5.18, 30.53], [-9.77, 3.06, 29.74], [-9.72, 0.57, 29.58], [-1.11, 4.16, 41.33], [-1.11, 6.54, 40.86], [-1.11, 1.96, 40.74], [-2.86, 5.35, 40.33], [-2.86, 3.13, 39.99], [-2.86, 0.82, 39.47], [-1.11, 4.6, 39.03], [-1.11, 2.26, 38.41], [-1.11, 0.04, 38.26], [-2.86, 3.4, 37.73], [-2.86, 5.64, 37.63], [-2.86, 1.21, 36.97], [-1.11, 4.18, 36.56], [-1.11, 6.52, 35.97], [-1.11, 1.97, 35.77], [-2.86, 5.36, 35.33], [-2.87, 3.14, 35.14], [-2.86, 0.76, 34.48], [-1.13, 4.64, 34.07], [-1.13, 2.29, 33.55], [-1.13, 0.1, 33.21], [-2.85, 3.47, 32.87], [-2.84, 5.67, 32.57], [-2.77, 1.37, 31.84], [-1.14, 3.94, 31.4], [-1.09, 6.48, 30.97], [-1.13, 1.85, 30.19], [-2.8, 5.18, 30.35], [-2.97, 3.05, 29.62], [-2.93, 0.53, 29.47]], "largest_force_eV_per_A": 0.062}, "notes_on_the_results": {"warnings": ["Co₂Si relaxed to a volume 6% under that of the measured structure from which it started."]}, "run_times": ["structure search with the learned potential PET-MAD and D3 (202 atoms): 375 s on 16 vCPUs (AMD EPYC).", "r²SCAN+rVV10 potentials and edges of a bulk crystal in our DFT code (28 atoms): 8 s on 16 vCPUs (AMD EPYC).", "HSE06 band edges of a bulk crystal in our DFT code (28 atoms): 22 s on 60 vCPUs (AMD EPYC).", "r²SCAN+rVV10 relaxation of a slab in our DFT code, 7 runs (90 to 202 atoms): 154 to 1,754 s each on 16 vCPUs (AMD EPYC, Intel Xeon).", "r²SCAN+rVV10 single point of a slab in our DFT code, 3 runs (202 atoms): 323 to 854 s each on 60 vCPUs (AMD EPYC, Intel Xeon).", "r²SCAN+rVV10 single point of a slab in our DFT code, 4 runs (90 to 112 atoms): 165 to 489 s each on 16 vCPUs (AMD EPYC, Intel Xeon)."]}